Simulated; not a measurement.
{"formula": "CsSbF6", "space_group": "R-3m", "property": "spin–orbit splittings at the band edges", "method": {"name": "r²SCAN with spin–orbit coupling", "program": "dft", "known_error": "In our tests on 11 semiconductors with no atom heavier than tellurium, r²SCAN's split-off energies were typically 5% under the measured ones (in Carrier and Wei, arXiv:cond-mat/0403409), while its gaps are usually too narrow, and its spin splittings have had only one test against measurement (Sakano et al., arXiv:1205.3005)."}, "notes": ["The bands, and so the gap, were made self-consistent with spin–orbit coupling, with no atom moved.", "The crystal has an inversion, which with time reversal keeps every level twofold, so no band's spins are split.", "The remaining notes are on the crystal's structure and ground state.", "The gap of a halide in r²SCAN is typically 25 to 35% too narrow, by our tests."], "structure": {"cell": {"a": 8.036, "c": 8.103}, "sites": [["Cs", "3a", 0, 0, 0], ["Sb", "3b", 0, 0, 0.5], ["F", "18h", 0.1102, 0.8898, 0.6375]], "relaxed_in": "r²SCAN", "starting_structure": "a calculated one from the Alexandria database"}, "values": {"r²SCAN_gap_without_the_coupling_eV": 6.27, "r²SCAN_gap_with_the_coupling_eV": 6.28, "valence_top_at": "Γ", "conduction_bottom_at": "Γ", "valence_spin_splitting_meV": 0, "valence_spin_splitting_coefficient_α_eV_Å": 0, "conduction_spin_splitting_meV": 0, "conduction_spin_splitting_coefficient_α_eV_Å": 0}, "ground_state": {"method": "r²SCAN", "program": "dft", "energy_above_hull_meV_per_atom": 0, "magnetic_order": "none"}, "notes_on_the_results": {"notes": ["Without the coupling, neither edge is a threefold level that lies clear of the other bands, so no split-off energy is given."]}, "run_times": {"this_property": ["r²SCAN+SOC single point with band energies (8 atoms, 80 k-points, with a search for the band edges over many further k-points): 8 s on 16 vCPUs (Intel Xeon)."]}}